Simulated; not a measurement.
{"series": "Loss of X from SeClX as a radical, in the gas", "what_changes": "the ligand X", "about": "These values are gathered from the members' own records, and the series may have further members that aren't given here. A pair of members is compared in the methods that have both. The methods disagree on it if two put it in opposite orders, each by more than any stated margin, and it's otherwise too close to tell if one is within that margin. Signs are counted likewise. A percentage is null where the mean size is within the margin. Agreement between methods doesn't show that they're right.", "quantities": [{"quantity": "the reaction's enthalpy at 298 K, in kJ/mol", "methods_and_checks": ["Single points, in Gaussian bases, on PBE0-D3(BJ) structures, with shared vibrational and spin–orbit terms. CCSD(T) is in a triple-zeta basis, with MP2's correction to quadruple zeta. A member may never have been made. The check that follows covers only the members that are marked as within it. On 36 measured main-group bond enthalpies (nearly all to H, halogens or alkyls, and none of them to Ga or In), ωB97M-V is off by a mean of 10 kJ/mol (3.1%), and passes the marks that were set beforehand."], "members": [{"member": "SeHCl (X = H)", "note": "It's within the check.", "ωB97M-V": 294.9, "PBE0-D3(BJ)": 289.3, "r²SCAN-D4": 291.2, "ωB97M(2)": 299.3, "CCSD(T)": 300.2}, {"member": "SeMeCl (X = Me)", "note": "It's within the check.", "ωB97M-V": 256.5, "PBE0-D3(BJ)": 255.8, "r²SCAN-D4": 239.7, "ωB97M(2)": 264.1, "CCSD(T)": 257.6}, {"member": "SeEtCl (X = Et)", "note": "It's within the check.", "ωB97M-V": 253.6, "PBE0-D3(BJ)": 251.2, "r²SCAN-D4": 235.8, "ωB97M(2)": 263.8, "CCSD(T)": 259.3}, {"member": "Se(nPr)Cl (X = nPr, propyl)", "note": "It's within the check.", "ωB97M-V": 255.9, "PBE0-D3(BJ)": 253.9, "r²SCAN-D4": 238.0, "ωB97M(2)": 266.2, "CCSD(T)": 261.9}, {"member": "Se(iPr)Cl (X = iPr, isopropyl)", "note": "It's within the check.", "ωB97M-V": 248.6, "PBE0-D3(BJ)": 243.6, "r²SCAN-D4": 229.1, "ωB97M(2)": 261.2, "CCSD(T)": 258.2}, {"member": "Se(iBu)Cl (X = iBu, isobutyl)", "note": "It's within the check.", "ωB97M-V": 258.2, "PBE0-D3(BJ)": 255.9, "r²SCAN-D4": 240.1, "ωB97M(2)": 268.5, "CCSD(T)": 264.1}, {"member": "Se(tBu)Cl (X = tBu, tert-butyl)", "note": "It's within the check.", "ωB97M-V": 246.0, "PBE0-D3(BJ)": 237.6, "r²SCAN-D4": 224.5, "ωB97M(2)": 260.7, "CCSD(T)": 258.5}, {"member": "Se(CF3)Cl (X = CF3, trifluoromethyl)", "note": "It's within the check.", "ωB97M-V": 247.7, "PBE0-D3(BJ)": 234.9, "r²SCAN-D4": 231.0, "ωB97M(2)": 250.7, "CCSD(T)": 246.6}, {"member": "Se(vinyl)Cl (X = vinyl, vinyl)", "ωB97M-V": 295.6, "PBE0-D3(BJ)": 297.6, "r²SCAN-D4": 284.8, "ωB97M(2)": 305.4, "CCSD(T)": 299.3}, {"member": "SePhCl (X = Ph)", "ωB97M-V": 302.9, "PBE0-D3(BJ)": 300.4, "r²SCAN-D4": 284.3, "ωB97M(2)": 313.9, "CCSD(T)": 306.8}, {"member": "Se(SiH3)Cl (X = SiH3, silyl)", "note": "It's within the check.", "ωB97M-V": 294.3, "PBE0-D3(BJ)": 288.1, "r²SCAN-D4": 279.6, "ωB97M(2)": 299.4, "CCSD(T)": 294.7}, {"member": "Se(SiMe3)Cl (X = SiMe3, trimethylsilyl)", "note": "It's within the check.", "ωB97M-V": 330.6, "PBE0-D3(BJ)": 319.7, "r²SCAN-D4": 311.7, "ωB97M(2)": 334.7, "CCSD(T)": 330.2}, {"member": "SeFCl (X = F)", "note": "It's within the check.", "ωB97M-V": 327.3, "PBE0-D3(BJ)": 320.3, "r²SCAN-D4": 328.6, "ωB97M(2)": 328.6, "CCSD(T)": 318.9}, {"member": "SeCl2 (X = Cl)", "note": "It's within the check.", "ωB97M-V": 242.2, "PBE0-D3(BJ)": 247.7, "r²SCAN-D4": 247.5, "ωB97M(2)": 242.2, "CCSD(T)": 234.4}, {"member": "SeClBr (X = Br)", "note": "It's within the check.", "ωB97M-V": 188.1, "PBE0-D3(BJ)": 204.6, "r²SCAN-D4": 205.3, "ωB97M(2)": 198.9, "CCSD(T)": 194.0}, {"member": "SeClI (X = I)", "note": "It's within the check. SeCl has a degenerate ground state, whose spin–orbit lowering (about 10 kJ/mol to first order) is treated only roughly, and may be missed in part or wholly. Every method shares that error.", "ωB97M-V": 141.6, "PBE0-D3(BJ)": 161.7, "r²SCAN-D4": 158.7, "ωB97M(2)": 155.9, "CCSD(T)": 153.1}, {"member": "SeCl(NCO) (X = NCO, isocyanato)", "ωB97M-V": 237.8, "PBE0-D3(BJ)": 244.8, "r²SCAN-D4": 235.7, "ωB97M(2)": 248.1, "CCSD(T)": 238.1}, {"member": "SeCl(NH2) (X = NH2, amido)", "ωB97M-V": 257.4, "PBE0-D3(BJ)": 258.3, "r²SCAN-D4": 249.3, "ωB97M(2)": 264.8, "CCSD(T)": 253.8}, {"member": "SeCl(NHMe) (X = NHMe, methylamido)", "ωB97M-V": 242.5, "PBE0-D3(BJ)": 242.9, "r²SCAN-D4": 234.0, "ωB97M(2)": 253.9, "CCSD(T)": 246.1}, {"member": "SeCl(NHtBu) (X = NHtBu, tert-butylamido)", "ωB97M-V": 246.2, "PBE0-D3(BJ)": 247.7, "r²SCAN-D4": 238.6, "ωB97M(2)": 258.2, "CCSD(T)": 250.6}, {"member": "SeCl(NMe2) (X = NMe2, dimethylamido)", "ωB97M-V": 225.2, "PBE0-D3(BJ)": 224.7, "r²SCAN-D4": 216.0, "ωB97M(2)": 240.1, "CCSD(T)": 234.2}, {"member": "SeCl(NEtMe) (X = NEtMe, ethylmethylamido)", "ωB97M-V": 224.1, "PBE0-D3(BJ)": 224.0, "r²SCAN-D4": 215.1, "ωB97M(2)": 239.4, "CCSD(T)": 234.2}, {"member": "SeCl(NEt2) (X = NEt2, diethylamido)", "ωB97M-V": 221.9, "PBE0-D3(BJ)": 222.3, "r²SCAN-D4": 213.2, "ωB97M(2)": 237.5, "CCSD(T)": 232.8}, {"member": "SeCl(NiPr2) (X = NiPr2, diisopropylamido)", "ωB97M-V": 223.9, "PBE0-D3(BJ)": 224.3, "r²SCAN-D4": 214.1, "ωB97M(2)": 237.9, "CCSD(T)": 232.0}, {"member": "SeCl(hmds) (X = hmds, bis(trimethylsilyl)amido)", "ωB97M-V": 276.1, "PBE0-D3(BJ)": 275.3, "r²SCAN-D4": 260.9, "ωB97M(2)": 289.9, "CCSD(T)": 284.2}, {"member": "SeCl(OH) (X = OH, hydroxo)", "ωB97M-V": 267.9, "PBE0-D3(BJ)": 265.4, "r²SCAN-D4": 265.6, "ωB97M(2)": 275.9, "CCSD(T)": 266.7}, {"member": "SeCl(OMe) (X = OMe, methoxo)", "ωB97M-V": 221.7, "PBE0-D3(BJ)": 215.5, "r²SCAN-D4": 213.5, "ωB97M(2)": 235.6, "CCSD(T)": 231.3}, {"member": "SeCl(OEt) (X = OEt, ethoxo)", "ωB97M-V": 223.4, "PBE0-D3(BJ)": 217.2, "r²SCAN-D4": 215.2, "ωB97M(2)": 238.6, "CCSD(T)": 235.0}, {"member": "SeCl(OiPr) (X = OiPr, isopropoxo)", "ωB97M-V": 232.1, "PBE0-D3(BJ)": 226.4, "r²SCAN-D4": 224.0, "ωB97M(2)": 246.2, "CCSD(T)": 241.6}, {"member": "SeCl(OtBu) (X = OtBu, tert-butoxo)", "ωB97M-V": 230.8, "PBE0-D3(BJ)": 225.3, "r²SCAN-D4": 223.1, "ωB97M(2)": 244.8, "CCSD(T)": 240.5}, {"member": "SeCl(OSiMe3) (X = OSiMe3, trimethylsiloxo)", "ωB97M-V": 274.6, "PBE0-D3(BJ)": 269.4, "r²SCAN-D4": 263.1, "ωB97M(2)": 286.8, "CCSD(T)": 281.7}, {"member": "SeCl(SH) (X = SH, sulfanyl)", "ωB97M-V": 233.2, "PBE0-D3(BJ)": 242.1, "r²SCAN-D4": 239.4, "ωB97M(2)": 237.7, "CCSD(T)": 230.3}, {"member": "SeCl(SMe) (X = SMe, methanethiolato)", "ωB97M-V": 232.8, "PBE0-D3(BJ)": 241.8, "r²SCAN-D4": 240.6, "ωB97M(2)": 240.3, "CCSD(T)": 234.4}], "agreement": {"margin": 4.0, "all methods": {"on_each_member's_sign": {"agree": 33, "disagree": 0}, "on_each_pair's_order": {"agree": 389, "disagree": 45, "too_close_to_tell": 94}}, "PBE0-D3(BJ) against ωB97M-V": {"on_each_member's_sign": {"agree": 33, "disagree": 0}, "on_each_pair's_order": {"agree": 451, "disagree": 9, "too_close_to_tell": 68}, "mean_difference": -0.785, "mean_absolute_difference_as_percent_of_the_mean_size": 2.1, "mean_absolute_difference_in_changes_between_members_as_percent_of_their_mean_size": 18.7}, "r²SCAN-D4 against ωB97M-V": {"on_each_member's_sign": {"agree": 33, "disagree": 0}, "on_each_pair's_order": {"agree": 433, "disagree": 22, "too_close_to_tell": 73}, "mean_difference": -8.01, "mean_absolute_difference_as_percent_of_the_mean_size": 4.5, "mean_absolute_difference_in_changes_between_members_as_percent_of_their_mean_size": 27.0}, "ωB97M(2) against ωB97M-V": {"on_each_member's_sign": {"agree": 33, "disagree": 0}, "on_each_pair's_order": {"agree": 455, "disagree": 1, "too_close_to_tell": 72}, "mean_difference": 10.1, "mean_absolute_difference_as_percent_of_the_mean_size": 4.0, "mean_absolute_difference_in_changes_between_members_as_percent_of_their_mean_size": 12.3}, "CCSD(T) against ωB97M-V": {"on_each_member's_sign": {"agree": 33, "disagree": 0}, "on_each_pair's_order": {"agree": 443, "disagree": 5, "too_close_to_tell": 80}, "mean_difference": 4.54, "mean_absolute_difference_as_percent_of_the_mean_size": 2.4, "mean_absolute_difference_in_changes_between_members_as_percent_of_their_mean_size": 15.6}}}, {"quantity": "the length of the bond that breaks, in Å", "methods_and_checks": ["Relaxed in PBE0-D3(BJ), in the DFT code. On 33 measured gas-phase bond lengths, PBE0-D3(BJ) is off by a mean of 0.009 Å (0.5%), and passes the marks that were set beforehand."], "members": [{"member": "SeHCl (X = H)", "PBE0-D3(BJ)": 1.469}, {"member": "SeMeCl (X = Me)", "PBE0-D3(BJ)": 1.932}, {"member": "SeEtCl (X = Et)", "PBE0-D3(BJ)": 1.944}, {"member": "Se(nPr)Cl (X = nPr, propyl)", "PBE0-D3(BJ)": 1.946}, {"member": "Se(iPr)Cl (X = iPr, isopropyl)", "PBE0-D3(BJ)": 1.961}, {"member": "Se(iBu)Cl (X = iBu, isobutyl)", "PBE0-D3(BJ)": 1.943}, {"member": "Se(tBu)Cl (X = tBu, tert-butyl)", "PBE0-D3(BJ)": 1.979}, {"member": "Se(CF3)Cl (X = CF3, trifluoromethyl)", "PBE0-D3(BJ)": 1.968}, {"member": "Se(vinyl)Cl (X = vinyl, vinyl)", "PBE0-D3(BJ)": 1.883}, {"member": "SePhCl (X = Ph)", "PBE0-D3(BJ)": 1.902}, {"member": "Se(SiH3)Cl (X = SiH3, silyl)", "PBE0-D3(BJ)": 2.283}, {"member": "Se(SiMe3)Cl (X = SiMe3, trimethylsilyl)", "PBE0-D3(BJ)": 2.311}, {"member": "SeFCl (X = F)", "PBE0-D3(BJ)": 1.743}, {"member": "SeCl2 (X = Cl)", "PBE0-D3(BJ)": 2.145}, {"member": "SeClBr (X = Br)", "PBE0-D3(BJ)": 2.297}, {"member": "SeClI (X = I)", "PBE0-D3(BJ)": 2.492}, {"member": "SeCl(NCO) (X = NCO, isocyanato)", "PBE0-D3(BJ)": 1.815}, {"member": "SeCl(NH2) (X = NH2, amido)", "PBE0-D3(BJ)": 1.783}, {"member": "SeCl(NHMe) (X = NHMe, methylamido)", "PBE0-D3(BJ)": 1.776}, {"member": "SeCl(NHtBu) (X = NHtBu, tert-butylamido)", "PBE0-D3(BJ)": 1.769}, {"member": "SeCl(NMe2) (X = NMe2, dimethylamido)", "PBE0-D3(BJ)": 1.777}, {"member": "SeCl(NEtMe) (X = NEtMe, ethylmethylamido)", "PBE0-D3(BJ)": 1.78}, {"member": "SeCl(NEt2) (X = NEt2, diethylamido)", "PBE0-D3(BJ)": 1.781}, {"member": "SeCl(NiPr2) (X = NiPr2, diisopropylamido)", "PBE0-D3(BJ)": 1.762}, {"member": "SeCl(hmds) (X = hmds, bis(trimethylsilyl)amido)", "PBE0-D3(BJ)": 1.803}, {"member": "SeCl(OH) (X = OH, hydroxo)", "PBE0-D3(BJ)": 1.773}, {"member": "SeCl(OMe) (X = OMe, methoxo)", "PBE0-D3(BJ)": 1.763}, {"member": "SeCl(OEt) (X = OEt, ethoxo)", "PBE0-D3(BJ)": 1.761}, {"member": "SeCl(OiPr) (X = OiPr, isopropoxo)", "PBE0-D3(BJ)": 1.76}, {"member": "SeCl(OtBu) (X = OtBu, tert-butoxo)", "PBE0-D3(BJ)": 1.76}, {"member": "SeCl(OSiMe3) (X = OSiMe3, trimethylsiloxo)", "PBE0-D3(BJ)": 1.762}, {"member": "SeCl(SH) (X = SH, sulfanyl)", "PBE0-D3(BJ)": 2.148}, {"member": "SeCl(SMe) (X = SMe, methanethiolato)", "PBE0-D3(BJ)": 2.13}]}]}